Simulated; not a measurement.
{"formula": "YFeIrSi2", "space_group": "I-4m2", "property": "electron–phonon coupling and superconductivity", "method": {"name": "An attempt at harmonic phonons and their coupling to the electrons by linear response in r²SCAN, without spin–orbit coupling, and then at the isotropic Eliashberg equations, with an assumed μ* of 0.13, the conventional value (arXiv:cond-mat/9604124), which we take at the phonons' root mean square energy", "program": "dft", "known_error": "In our tests on 39 superconductors it gave 0.3 to 5.5 times the measured transition temperature, and typically 1.3 times, on 20 its λ was typically 1.5 times the value inferred from experiment, and a few metals that hardly superconduct, or don't, got transitions of up to 12 K."}, "notes": ["Spin–orbit coupling is left out, which may matter with Ir.", "The remaining notes are on the crystal's structure and ground state.", "r²SCAN puts the magnetic metals Cr, Fe and Co too low in energy beside many of their compounds, so one that has been made can seem unstable, most of all where that element is among its competing phases.", "r²SCAN can give a metal moments that are too large, or that the real one lacks, and can choose the wrong order."], "caution": "Some of these results are doubtful; see the notes after them.", "values": {"electron_phonon_coupling_lambda": null, "superconducting_temperature_K": null}, "structure": {"cell": {"a": 4.016, "c": 9.793}, "sites": [["Y", "2a", 0, 0, 0], ["Fe", "2c", 0, 0.5, 0.25], ["Ir", "2d", 0, 0.5, 0.75], ["Si", "4e", 0, 0, 0.3736]], "relaxed_in": "r²SCAN", "starting_structure": "a calculated one from the Open Quantum Materials Database"}, "ground_state": {"method": "r²SCAN", "program": "dft", "energy_above_hull_meV_per_atom": 11, "magnetic_order": "antiferromagnetic"}, "notes_on_the_results": {"notes": ["No value is given. The ground state has moments, which a run in PBEsol didn't keep, and this calculation is of the crystal without them.", "The run's numbers follow all the same. They may be far off.", "The DFT code relaxed the crystal again in r²SCAN, where its volume is 0.9% smaller. Linear response gave its harmonic phonons and their coupling to the electrons, on a mesh that stands for a supercell 11 Å wide. The electrons' smearing of 0.4 eV, with which the phonons were calculated, can hide a weak charge-density wave. For the sums over the Fermi surface, the phonons and their coupling were interpolated onto a much denser mesh.", "Coupling: λ = 0.22, with 0.39 states per eV per atom at r²SCAN's Fermi level. The density of states is averaged over much less than 0.1 eV, and a mean over that range differs from it. The phonons that couple have a logarithmic mean of 22.6 meV and a root mean square of 28.8 meV, so λ⟨ω²⟩ = 178 meV². That product goes inversely as the mass of the atoms that move, so it weighs light atoms most, and compares the strength of scattering only between crystals of like masses. The highest phonon is 56.9 meV.", "Phonons under 19.6 meV give half of λ. By wavevector, the 45% of the zone that couples most strongly gives half. The three lowest of the 15 branches give 31%. By the atoms that move, Y gives 0.06, Fe gives 0.05, Ir gives 0.05 and Si gives 0.06.", "Transition: the isotropic Eliashberg equations give none down to 0.1 K with an assumed repulsion of μ* = 0.13, or even 0.10.", "The coupling makes the electrons 1 + λ = 1.22 times as heavy, and with that their heat capacity over the temperature is γ = 5.62 mJ/(mol K²) per formula unit. The bands alone give a plasma energy of E = 4.4 eV and a Fermi speed of v = 0.54 × 10⁶ m/s, in the mean over directions. With no isotropic transition, no gap, penetration depth or coherence length is given.", "With an eighth of the points on the mesh for the Fermi surface, λ comes out within 1%. The full mesh's density of states is within 3% of the converged one. The phonons' own mesh wasn't refined. At q = (0.5, 0, 0.5) in the reciprocal axes of the cell that is given, where a distortion would double the primitive cell, the phonons are merely interpolated, so an instability there could be missed."]}, "run_times": {"this_property": ["r²SCAN single point, 2 runs (5 atoms): 6 s (128 k-points) and 13 s (1,125 k-points) on 4 vCPUs (Intel Xeon).", "r²SCAN relaxation (5 atoms, 512 k-points, 6 steps): 17 s on 4 vCPUs (Intel Xeon).", "r²SCAN DFPT electron–phonon coupling with its ground state, Boltzmann resistivity and Eliashberg equations (5 atoms, 432 k-points, 16-point q-mesh, 8,192-point fine k- and q-mesh): 70 min on 16 vCPUs (Intel Xeon).", "Together these used 19 vCPU-hours."]}}